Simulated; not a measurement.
{"material": "amorphous Al₅₃Ge₃₆Sr₁₁ oxide", "family": "silicate glasses and oxynitrides", "design": {"base": "Al", "second": "Sr", "second_percent": 11, "third": "Ge", "third_percent": 36, "fourth": null, "fourth_percent": 0, "nitrogen": 0}, "nominal_atomic_percent": {"Al": 20.19, "Ge": 13.71, "O": 61.9, "Sr": 4.19}, "method": "One cell of this glass, which learned potentials quenched from the melt and DFT then relaxed. One cell's values scatter about the glass's. Springs kept the hot anions from pairing. So fast a quench leaves more disorder than a real glass has, and the composition may really crystallise or unmix. VASP then calculated the cells in r²SCAN+rVV10 at one k-point, without spin. A cell counts as relaxed if no force is over 0.15 eV/Å. A learned potential proposes how the ions follow a strain or a field, and directions in which it slides are pinned. That can leave one cell's modulus a fifth too high. The moduli are Voigt's averages, an upper bound. Neighbours are counted within 1.32 times the cation's usual distance to its three nearest anions, and their means are over the cations. The mean bond length averages each kind of bond's median. The formation energy is from the elements' crystals and molecules, whose runs had their own cutoff and k-meshes, with no correction. The electrons' responses are plain r²SCAN's. The spectrum is of independent electrons on a finer mesh, with the empty bands raised by HSE06's shift. Tauc's line is fitted where α is 30,000 to 200,000 per cm, and no gap is given where it ends well below the cells' lowest transitions. The index is at 633 nm, from ε∞ in a finite field, with that spectrum's dispersion.", "check_against_measurements": {"summary": "Against measurements on dense films and bulk glasses of oxides and oxynitrides, this method's mean error, and its root-mean-square error in a change, were: density 1% low and 5% (45 cases); Young's modulus 18% low and 21% (29 cases); index 1% high and 3% (34 cases); dielectric constant κ 3% low and 37% (76 cases); Tauc gap 13% low and 23% (31 cases, and 1 with no value). Over amorphous materials of all sorts, they were 1% high and 2% for 50 bond lengths, and 1% high and 13% for 53 coordination numbers. No formation energy or thermal conductivity was compared.", "properties": {"density": {"bar": "met", "least_change_taken_as_resolved": "12%"}, "Young's modulus": {"bar": "missed, with an error in a change of 21% (23% among films), against a bar of 11% and 64% for predicting no change", "least_change_taken_as_resolved": "26%"}, "refractive index": {"bar": "missed, with an error in a change of 4.1% among films, against a bar of 3.5% and 19% for predicting no change", "least_change_taken_as_resolved": "7%"}, "dielectric constant κ": {"bar": "missed, with an error in a change of 37% (45% among films), against a bar of 15% and 90% for predicting no change", "least_change_taken_as_resolved": "45%"}, "Tauc gap": {"bar": "missed, with an error in a change of 23%, against a bar of 9% and 39% for predicting no change", "least_change_taken_as_resolved": "26%"}, "mean bond length": {"bar": "missed, with an error in a change of 2.7% among films, against a bar of 2% and 22% for predicting no change", "least_change_taken_as_resolved": "4%"}, "mean coordination number": {"bar": "missed, with an error in a change of 13% (15% among films), against a bar of 10% and 69% for predicting no change", "least_change_taken_as_resolved": "17%"}}}, "atoms_in_the_cell": {"Al": 20, "Ge": 14, "O": 62, "Sr": 4}, "density_g_per_cm3": 3.91, "youngs_modulus_gpa": 105.04, "mean_coordination": 4.842, "mean_bond_length_angstrom": 1.944, "formation_energy_ev_per_atom": -2.625, "static_dielectric_constant": 9.026, "refractive_index": 1.723, "tauc_gap_ev": 4.502, "bulk_modulus_gpa": 81.085, "shear_modulus_gpa": 40.9, "electronic_dielectric_constant": 2.911, "hse06_gap_between_levels_at_gamma_ev": 4.527, "failures": [], "structure_from_the_learned_potential": {"cubic_cell_side_angstrom": 10.755, "positions_angstrom": {"Al": [[7.567, 5.012, 3.587], [0.651, 0.013, 0.772], [5.904, 10.238, 10.323], [5.103, 1.062, 5.091], [1.37, 4.122, 9.799], [6.24, 0.198, 7.923], [5.517, 4.239, 5.853], [10.465, 0.632, 5.571], [1.354, 2.159, 7.801], [4.416, 2.793, 3.218], [2.64, 10.656, 3.509], [4.596, 8.304, 8.014], [10.423, 9.587, 3.603], [8.425, 6.59, 7.843], [8.348, 1.6, 3.895], [7.925, 5.355, 0.203], [6.717, 7.942, 2.001], [8.536, 8.063, 10.151], [3.149, 6.189, 10.111], [5.08, 5.374, 1.61]], "Ge": [[0.101, 6.663, 0.472], [2.834, 10.496, 9.288], [7.22, 2.915, 1.635], [0.079, 5.216, 2.769], [2.609, 4.78, 7.104], [8.904, 7.072, 4.701], [7.335, 9.763, 4.158], [8.752, 10.548, 1.207], [3.1, 5.467, 4.124], [8.707, 9.45, 6.982], [5.741, 5.497, 8.584], [4.37, 8.429, 4.809], [4.017, 8.5, 1.317], [1.559, 2.669, 1.918]], "O": [[3.127, 7.819, 0.024], [9.908, 0.812, 0.245], [0.987, 6.546, 2.009], [10.313, 7.968, 4.196], [5.758, 8.917, 3.817], [9.076, 10.594, 4.224], [0.927, 10.598, 4.35], [1.605, 0.904, 2.001], [7.893, 9.772, 10.606], [2.902, 4.498, 8.855], [10.325, 9.824, 1.885], [8.1, 3.412, 0.232], [5.404, 4.051, 7.627], [9.444, 5.347, 3.923], [1.275, 5.858, 10.153], [5.069, 7.115, 1.984], [1.388, 10.162, 10.138], [4.806, 7.881, 6.36], [1.902, 2.995, 0.248], [7.92, 0.176, 7.358], [6.417, 1.038, 9.478], [6.921, 4.936, 5.188], [7.538, 7.195, 0.584], [4.5, 4.807, 3.238], [2.001, 3.237, 6.558], [7.586, 6.908, 3.493], [0.306, 3.309, 8.736], [3.832, 5.052, 5.767], [4.035, 1.025, 3.654], [6.738, 6.496, 7.628], [4.346, 6.653, 8.773], [7.959, 1.17, 2.058], [6.795, 0.673, 4.475], [10.222, 8.117, 10.625], [1.361, 5.181, 4.175], [9.27, 6.437, 6.318], [1.467, 6.031, 6.942], [3.064, 9.19, 8.13], [10.288, 9.704, 6.403], [8.65, 8.319, 8.313], [3.271, 9.752, 4.986], [5.161, 2.818, 4.884], [5.131, 0.566, 6.708], [3.839, 5.057, 0.475], [0.081, 3.482, 2.388], [2.675, 1.356, 8.583], [5.459, 2.675, 1.712], [8.79, 6.045, 9.45], [2.949, 9.378, 2.325], [5.837, 9.359, 8.713], [9.647, 2.098, 4.941], [6.844, 4.967, 1.879], [9.649, 5.514, 1.131], [5.632, 9.237, 1.024], [7.787, 3.206, 3.306], [0.071, 1.301, 7.121], [3.224, 7.219, 4.166], [7.862, 8.658, 5.543], [4.161, 0.023, 10.388], [7.84, 9.32, 2.483], [2.73, 3.2, 3.027], [6.263, 5.004, 10.146]], "Sr": [[8.957, 1.894, 9.126], [4.453, 2.665, 9.999], [10.503, 4.179, 5.936], [1.532, 8.332, 6.235]]}}, "structure_relaxed_by_dft": {"cubic_cell_side_angstrom": 10.718, "positions_angstrom": {"Al": [[7.515, 5.02, 3.574], [0.69, 0.05, 0.806], [5.873, 10.25, 10.298], [5.081, 1.086, 5.086], [1.368, 4.092, 9.728], [6.22, 0.209, 7.892], [5.508, 4.275, 5.838], [10.423, 0.586, 5.591], [1.388, 2.109, 7.734], [4.433, 2.826, 3.207], [2.63, 10.639, 3.515], [4.607, 8.258, 7.978], [10.401, 9.536, 3.602], [8.368, 6.487, 7.858], [8.303, 1.612, 3.952], [7.939, 5.277, 0.151], [6.737, 7.896, 1.938], [8.494, 8.243, 10.136], [3.086, 6.201, 10.1], [5.12, 5.327, 1.46]], "Ge": [[0.084, 6.631, 0.445], [2.827, 10.456, 9.255], [7.211, 2.916, 1.658], [0.064, 5.224, 2.783], [2.597, 4.714, 7.035], [8.836, 7.047, 4.691], [7.303, 9.725, 4.122], [8.757, 10.572, 1.258], [3.105, 5.395, 4.012], [8.662, 9.348, 6.969], [5.676, 5.504, 8.624], [4.347, 8.373, 4.759], [4.023, 8.483, 1.312], [1.546, 2.7, 1.94]], "O": [[3.076, 7.825, 0.042], [9.915, 0.883, 0.317], [0.975, 6.543, 1.98], [10.259, 7.913, 4.159], [5.732, 8.886, 3.77], [9.044, 10.549, 4.211], [0.92, 10.568, 4.354], [1.632, 0.933, 2.053], [7.881, 9.872, 10.572], [2.899, 4.422, 8.785], [10.331, 9.78, 1.881], [8.054, 3.359, 0.21], [5.424, 4.075, 7.618], [9.381, 5.335, 3.926], [1.255, 5.831, 10.076], [5.102, 7.068, 1.876], [1.361, 10.174, 10.094], [4.759, 7.816, 6.319], [1.834, 2.966, 0.249], [7.904, 0.133, 7.348], [6.369, 1.068, 9.433], [6.904, 5.018, 5.199], [7.572, 7.185, 0.472], [4.582, 4.796, 3.171], [1.989, 3.173, 6.454], [7.555, 6.902, 3.418], [0.337, 3.28, 8.63], [3.816, 5.014, 5.701], [3.991, 1.079, 3.672], [6.655, 6.595, 7.743], [4.265, 6.637, 8.764], [7.942, 1.195, 2.115], [6.759, 0.667, 4.482], [10.184, 8.071, 10.503], [1.341, 5.203, 4.161], [9.201, 6.442, 6.32], [1.444, 5.965, 6.926], [3.073, 9.145, 8.106], [10.236, 9.586, 6.365], [8.611, 8.229, 8.331], [3.25, 9.701, 4.965], [5.197, 2.838, 4.874], [5.095, 0.572, 6.696], [3.716, 5.035, 0.5], [0.053, 3.472, 2.428], [2.721, 1.357, 8.541], [5.446, 2.655, 1.696], [8.754, 5.592, 9.266], [2.954, 9.379, 2.312], [5.823, 9.338, 8.699], [9.58, 2.077, 5.042], [6.882, 4.939, 1.85], [9.608, 5.481, 1.11], [5.646, 9.219, 1.009], [7.734, 3.213, 3.356], [0.129, 1.15, 7.16], [3.242, 7.157, 4.069], [7.794, 8.6, 5.519], [4.132, 0.026, 10.391], [7.835, 9.295, 2.442], [2.744, 3.294, 3.021], [6.128, 5.052, 10.244]], "Sr": [[8.981, 1.901, 9.089], [4.421, 2.643, 9.972], [10.433, 4.201, 5.974], [1.542, 8.254, 6.236]]}}, "run_times": ["melt and quench on the learned potential PET-MAD-S 1.6 (with VASP's single points, to correct its pressure), 6 runs (97 to 100 atoms): 6,715 to 7,736 s each on 4 vCPUs (AMD EPYC).", "r²SCAN+rVV10 relaxation in VASP, 6 runs (97 to 100 atoms): 459 to 1,568 s each on 16 vCPUs (AMD EPYC, Intel Xeon).", "r²SCAN response to a field in VASP, 4 runs (97 to 100 atoms): 1,707 to 2,462 s each on 16 vCPUs (AMD EPYC).", "r²SCAN+rVV10 force constants in VASP, 4 runs (97 to 100 atoms): 909 to 1,695 s each on 16 vCPUs (AMD EPYC, Intel Xeon).", "r²SCAN+rVV10 elastic constants in VASP, 6 runs (97 to 100 atoms): 1,311 to 2,015 s each on 16 vCPUs (AMD EPYC, Intel Xeon).", "HSE06 levels in VASP, 4 runs (97 to 100 atoms): 178 to 300 s each on 16 vCPUs (AMD EPYC, Intel Xeon).", "r²SCAN optical spectrum in VASP, 4 runs (97 to 100 atoms): 587 to 2,259 s each on 16 vCPUs (AMD EPYC)."]}